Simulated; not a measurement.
{"material": "amorphous Lu₂O₃ on Ge", "family": "amorphous insulators on silicon, germanium and other cubic channels", "design": {"channel": "Ge", "host": "Lu", "guest": null, "share": 0.3, "nitrogen": 0}, "what": "one periodic stack of amorphous Lu₂O₃ and Ge(001), with two interfaces", "formula": "Lu48Ge88O88", "method": "A stack is periodic, with two abrupt interfaces on Ge(001), and has no native oxide, interlayer, hydrogen or fixed charge. The insulator has just enough extra anions to take the electrons of the faces' cut bonds. The insulator was melted and quenched between the faces by the learned potential PET-MAD, with every mass set to 25 u, under restraints that keep the channel whole, its back bonds free of anions, the anions apart and the film unpolarised. Then r²SCAN relaxed it for up to about eight steps at one k-point, with the channel's inner planes held, and lined up the two sides by the potentials at their atoms. The insulator's edges are medians over 6 cells of the glass alone, which PET-MAD quenched and r²SCAN relaxed. They are from PBE0 with 1/ε∞ of exact exchange, in one snapshot of PET-MAD's zero-point and 300 K vibrations. The channel's edges are HSE06's at r²SCAN's lattice, with the valence edge raised as spin–orbit coupling raises r²SCAN's. The code is our DFT code, but for the channel's lattice and spin–orbit shift and the glass's ε∞, which are VASP's.", "check_against_measurements": {"summary": "This method failed its check, against internal photoemission from one group on 12 channels and photoemission from seven groups on silicon. Between channels, a change in the insulator's conduction edge over the channel's valence edge was 0.68 eV off (root mean square), where 0.5 was allowed and predicting no change gives 0.70. A change of insulator was 0.69 eV off for electrons, against 0.64, and 0.87 for holes, against 0.92. Without silica, both were about twice as far off as predicting no change. Against internal photoemission, the conduction edges of insulators other than silica lay 0.5 eV too low on silicon, on average, and 0.5 eV too high on germanium. Barriers for holes were 0.7 eV too high on average, and Al₂O₃'s and HfO₂'s on silicon 0.9 to 2.3 eV too high. Nine of the alloy channels weren't compared, SiGe among them. The channel's gap, which the barrier for electrons subtracts, is unchecked, as are the density, the permittivity and the bonds.", "properties": {}}, "caveats": ["The potential feels no long-range field, and it sets where the ions near the interface end up, and so the interface's dipole. Melting eight pairs again in r²SCAN moved their mean barriers by up to 0.7 eV, and the standard errors leave that out.", "A stack has a gap if r²SCAN gives it over 0.3 eV at its one k-point. The others are averaged in, and the mean is unsound if they are the majority.", "By our own rule, a cell is partly crystallised if its cations' strongest Bragg peak is over half a perfect crystal's. Glassy ones have 0.15 to 0.4 of it, and some lie between.", "The hybrid's gaps of these glasses can miss those of real films by about 2 eV either way. Silica's is 9.9 eV against a measured 8.9 (Afanas'ev and Stesmans, 2000)."], "this_stack": {"electron_barrier_ev": 1.835, "hole_barrier_ev": 3.041, "r2scan_gap_at_one_k_point_ev": 0.877}, "mean_of_all_stacks": {"electron_barrier_ev": 2.589, "hole_barrier_ev": 2.287, "percent_with_a_gap": 80.0}, "partly_crystallised": false, "strongest_bragg_peak_of_the_cations": 0.43, "mean_atom_of_the_channel_faces": {"bonds_to_insulator_anions": 2.25, "bonds_to_insulator_cations": 0.0, "bonds_along_the_face": 0.0, "share_with_under_four_bonds": 0.0}, "largest_force_left_ev_angstrom": 0.049, "quench_ps": 14.1, "structure_from_learned_potential": {"lattice_angstrom": [[11.361, 0.0, 0.0], [0.0, 11.361, 0.0], [0.0, 0.0, 30.768]], "sites_fractional": [["Ge", 0.0091, 0.0019, 0.4548], ["Ge", 0.2191, 0.226, 0.4719], ["Ge", 0.0134, 0.499, 0.4708], ["Ge", 0.2447, 0.7316, 0.4634], ["Ge", 0.472, 0.9754, 0.4561], ["Ge", 0.7616, 0.2647, 0.4524], ["Ge", 0.5209, 0.5117, 0.4649], ["Ge", 0.7397, 0.7298, 0.4551], ["Ge", 0.1231, 0.3702, 0.4208], ["Ge", 0.3639, 0.1295, 0.4187], ["Ge", 0.1282, 0.8612, 0.4149], ["Ge", 0.3745, 0.6153, 0.4177], ["Ge", 0.6177, 0.376, 0.413], ["Ge", 0.8729, 0.1196, 0.4117], ["Ge", 0.623, 0.8724, 0.4135], ["Ge", 0.8851, 0.611, 0.4172], ["Ge", 0.0012, 0.2503, 0.3701], ["Ge", 0.2475, 0.9986, 0.3705], ["Ge", 0.9972, 0.7447, 0.3699], ["Ge", 0.2481, 0.4931, 0.372], ["Ge", 0.4928, 0.2469, 0.3704], ["Ge", 0.7466, 0.9966, 0.3681], ["Ge", 0.496, 0.7447, 0.3699], ["Ge", 0.7501, 0.4994, 0.3694], ["Ge", 0.125, 0.125, 0.3231], ["Ge", 0.375, 0.375, 0.3231], ["Ge", 0.125, 0.625, 0.3231], ["Ge", 0.375, 0.875, 0.3231], ["Ge", 0.625, 0.125, 0.3231], ["Ge", 0.875, 0.375, 0.3231], ["Ge", 0.625, 0.625, 0.3231], ["Ge", 0.875, 0.875, 0.3231], ["Ge", 0.0, 0.0, 0.2769], ["Ge", 0.25, 0.25, 0.2769], ["Ge", 0.0, 0.5, 0.2769], ["Ge", 0.25, 0.75, 0.2769], ["Ge", 0.5, 0.0, 0.2769], ["Ge", 0.75, 0.25, 0.2769], ["Ge", 0.5, 0.5, 0.2769], ["Ge", 0.75, 0.75, 0.2769], ["Ge", 0.125, 0.375, 0.2308], ["Ge", 0.375, 0.125, 0.2308], ["Ge", 0.125, 0.875, 0.2308], ["Ge", 0.375, 0.625, 0.2308], ["Ge", 0.625, 0.375, 0.2308], ["Ge", 0.875, 0.125, 0.2308], ["Ge", 0.625, 0.875, 0.2308], ["Ge", 0.875, 0.625, 0.2308], ["Ge", 0.0, 0.25, 0.1846], ["Ge", 0.25, 0.0, 0.1846], ["Ge", 0.0, 0.75, 0.1846], ["Ge", 0.25, 0.5, 0.1846], ["Ge", 0.5, 0.25, 0.1846], ["Ge", 0.75, 0.0, 0.1846], ["Ge", 0.5, 0.75, 0.1846], ["Ge", 0.75, 0.5, 0.1846], ["Ge", 0.125, 0.125, 0.1385], ["Ge", 0.375, 0.375, 0.1385], ["Ge", 0.125, 0.625, 0.1385], ["Ge", 0.375, 0.875, 0.1385], ["Ge", 0.625, 0.125, 0.1385], ["Ge", 0.875, 0.375, 0.1385], ["Ge", 0.625, 0.625, 0.1385], ["Ge", 0.875, 0.875, 0.1385], ["Ge", 0.9997, 0.9932, 0.0914], ["Ge", 0.2529, 0.2507, 0.0939], ["Ge", 0.9906, 0.5083, 0.0911], ["Ge", 0.2488, 0.7506, 0.0889], ["Ge", 0.4961, 0.0024, 0.0915], ["Ge", 0.7482, 0.253, 0.0912], ["Ge", 0.499, 0.5007, 0.0901], ["Ge", 0.7527, 0.7506, 0.0894], ["Ge", 0.1204, 0.3743, 0.0522], ["Ge", 0.3852, 0.1408, 0.0452], ["Ge", 0.1113, 0.8619, 0.0403], ["Ge", 0.3734, 0.6231, 0.0409], ["Ge", 0.6264, 0.3794, 0.0424], ["Ge", 0.8697, 0.1172, 0.0474], ["Ge", 0.6188, 0.8766, 0.045], ["Ge", 0.8842, 0.6401, 0.0381], ["Ge", 0.0005, 0.2436, 0.0065], ["Ge", 0.2198, 0.0338, 0.0112], ["Ge", 0.0611, 0.7045, 0.9768], ["Ge", 0.2464, 0.479, 0.0013], ["Ge", 0.54, 0.2311, 0.9851], ["Ge", 0.7361, 0.0095, 0.9979], ["Ge", 0.5118, 0.7417, 0.994], ["Ge", 0.7278, 0.5356, 0.9923], ["O", 0.2882, 0.0892, 0.8797], ["O", 0.0581, 0.2507, 0.7148], ["O", 0.0438, 0.4821, 0.6286], ["Lu", 0.687, 0.9357, 0.716], ["Lu", 0.9687, 0.4058, 0.6886], ["O", 0.6091, 0.3533, 0.9538], ["O", 0.7723, 0.4952, 0.5771], ["O", 0.6347, 0.2492, 0.8678], ["O", 0.1138, 0.384, 0.8074], ["O", 0.8566, 0.2476, 0.7938], ["Lu", 0.4896, 0.9036, 0.8088], ["Lu", 0.6075, 0.1204, 0.5508], ["O", 0.7134, 0.2429, 0.5929], ["O", 0.4874, 0.9995, 0.6028], ["Lu", 0.7045, 0.3957, 0.6351], ["Lu", 0.9507, 0.1068, 0.7576], ["Lu", 0.3937, 0.8611, 0.6929], ["O", 0.0112, 0.7336, 0.5725], ["Lu", 0.322, 0.1042, 0.6045], ["O", 0.5077, 0.0209, 0.7101], ["O", 0.5954, 0.0008, 0.8645], ["O", 0.2185, 0.2398, 0.5301], ["O", 0.3515, 0.5548, 0.9023], ["O", 0.531, 0.7635, 0.5666], ["Lu", 0.1551, 0.6205, 0.5534], ["Lu", 0.0242, 0.8028, 0.7243], ["Lu", 0.7378, 0.2888, 0.7367], ["O", 0.1181, 0.149, 0.9841], ["O", 0.3626, 0.1814, 0.672], ["O", 0.7652, 0.7442, 0.597], ["Lu", 0.187, 0.606, 0.6643], ["Lu", 0.8304, 0.3422, 0.5414], ["Lu", 0.9009, 0.6249, 0.6179], ["O", 0.6072, 0.489, 0.7484], ["Lu", 0.3871, 0.8661, 0.5442], ["Lu", 0.6398, 0.8706, 0.9098], ["O", 0.4166, 0.0709, 0.806], ["Lu", 0.7242, 0.1279, 0.8214], ["O", 0.8217, 0.6151, 0.8085], ["O", 0.1177, 0.5002, 0.7252], ["O", 0.7749, 0.9273, 0.9519], ["Lu", 0.2737, 0.6681, 0.7596], ["O", 0.1233, 0.3302, 0.8979], ["O", 0.593, 0.2387, 0.7812], ["Lu", 0.6279, 0.8705, 0.614], ["O", 0.6603, 0.1316, 0.9698], ["O", 0.2434, 0.1408, 0.7536], ["Lu", 0.9627, 0.9972, 0.8642], ["O", 0.0156, 0.4634, 0.529], ["O", 0.3837, 0.8248, 0.8574], ["O", 0.4653, 0.2263, 0.5853], ["O", 0.2077, 0.767, 0.7032], ["O", 0.8675, 0.4097, 0.8732], ["O", 0.5726, 0.8114, 0.6768], ["O", 0.8697, 0.987, 0.806], ["Lu", 0.509, 0.4021, 0.805], ["O", 0.5981, 0.2952, 0.6868], ["O", 0.8749, 0.4532, 0.7464], ["O", 0.7046, 0.2235, 0.5041], ["Lu", 0.2452, 0.2082, 0.9331], ["Lu", 0.4328, 0.166, 0.7451], ["O", 0.6459, 0.7366, 0.8616], ["Lu", 0.2324, 0.4562, 0.8596], ["O", 0.8946, 0.8225, 0.8679], ["Lu", 0.875, 0.8645, 0.5555], ["O", 0.7863, 0.4972, 0.9401], ["O", 0.0404, 0.9869, 0.7137], ["O", 0.1545, 0.1871, 0.6173], ["Lu", 0.6588, 0.6404, 0.5489], ["O", 0.741, 0.9977, 0.5701], ["Lu", 0.7596, 0.5944, 0.735], ["O", 0.0617, 0.119, 0.8201], ["O", 0.2621, 0.9656, 0.6548], ["O", 0.8636, 0.3711, 0.4733], ["O", 0.2863, 0.0208, 0.9601], ["O", 0.1237, 0.6169, 0.4796], ["O", 0.7707, 0.1026, 0.7366], ["O", 0.499, 0.0113, 0.5111], ["Lu", 0.7628, 0.2847, 0.9182], ["O", 0.0142, 0.7224, 0.6622], ["O", 0.2555, 0.4668, 0.5798], ["Lu", 0.1965, 0.337, 0.7504], ["Lu", 0.4736, 0.1505, 0.8691], ["Lu", 0.7933, 0.8084, 0.8092], ["Lu", 0.2269, 0.0386, 0.8173], ["Lu", 0.5471, 0.1385, 0.6533], ["O", 0.9673, 0.966, 0.5081], ["O", 0.3469, 0.5812, 0.7017], ["O", 0.0701, 0.5587, 0.8625], ["O", 0.616, 0.637, 0.9702], ["O", 0.4784, 0.8173, 0.9437], ["O", 0.2353, 0.7107, 0.6095], ["Lu", 0.4644, 0.4077, 0.9157], ["Lu", 0.2861, 0.8957, 0.9105], ["O", 0.7762, 0.7599, 0.5094], ["O", 0.277, 0.7266, 0.52], ["O", 0.7047, 0.0254, 0.6535], ["O", 0.1372, 0.9085, 0.8606], ["O", 0.9819, 0.9832, 0.6008], ["Lu", 0.4551, 0.6533, 0.8618], ["Lu", 0.9891, 0.4704, 0.9256], ["O", 0.2301, 0.9696, 0.5659], ["O", 0.3602, 0.5589, 0.8112], ["O", 0.9605, 0.6634, 0.9339], ["O", 0.3704, 0.8633, 0.4704], ["Lu", 0.9835, 0.2787, 0.8456], ["Lu", 0.8423, 0.1193, 0.6198], ["Lu", 0.7477, 0.5676, 0.872], ["O", 0.1124, 0.1085, 0.4765], ["O", 0.577, 0.4998, 0.8628], ["Lu", 0.1742, 0.1109, 0.6873], ["O", 0.387, 0.3539, 0.7501], ["O", 0.8391, 0.28, 0.6683], ["O", 0.3864, 0.3284, 0.8572], ["Lu", 0.0559, 0.7381, 0.878], ["O", 0.8293, 0.7786, 0.7372], ["O", 0.5144, 0.4828, 0.5218], ["Lu", 0.1255, 0.8559, 0.6217], ["Lu", 0.111, 0.3474, 0.5816], ["Lu", 0.0792, 0.0818, 0.551], ["O", 0.3131, 0.3792, 0.9643], ["O", 0.3847, 0.819, 0.7607], ["Lu", 0.4779, 0.4526, 0.6984], ["O", 0.1587, 0.7785, 0.937], ["O", 0.6321, 0.6226, 0.475], ["O", 0.8037, 0.5336, 0.67], ["O", 0.8618, 0.1509, 0.879], ["O", 0.9561, 0.2267, 0.5675], ["Lu", 0.4294, 0.4086, 0.5768], ["O", 0.6531, 0.9032, 0.7822], ["O", 0.5278, 0.4698, 0.6293], ["Lu", 0.9997, 0.538, 0.7925], ["O", 0.1291, 0.553, 0.9712], ["O", 0.4425, 0.2092, 0.9366], ["O", 0.9294, 0.3094, 0.9615], ["O", 0.0855, 0.7034, 0.7822]]}, "structure_after_r2scan": {"lattice_angstrom": [[11.361, 0.0, 0.0], [0.0, 11.361, 0.0], [0.0, 0.0, 30.768]], "sites_fractional": [["Ge", 0.0098, 0.0058, 0.454], ["Ge", 0.2193, 0.2291, 0.4708], ["Ge", 0.0143, 0.5026, 0.4703], ["Ge", 0.2461, 0.736, 0.4628], ["Ge", 0.4739, 0.9788, 0.4555], ["Ge", 0.7641, 0.2688, 0.4526], ["Ge", 0.5236, 0.5168, 0.464], ["Ge", 0.7399, 0.7351, 0.4545], ["Ge", 0.1231, 0.3733, 0.4211], ["Ge", 0.3668, 0.132, 0.4188], ["Ge", 0.1282, 0.8643, 0.4152], ["Ge", 0.3749, 0.6187, 0.4179], ["Ge", 0.62, 0.3781, 0.4132], ["Ge", 0.8731, 0.1226, 0.412], ["Ge", 0.6242, 0.8764, 0.4135], ["Ge", 0.8851, 0.6158, 0.4181], ["Ge", 0.0028, 0.252, 0.3697], ["Ge", 0.2485, 0.0005, 0.3703], ["Ge", 0.9984, 0.7462, 0.3694], ["Ge", 0.2492, 0.4945, 0.3714], ["Ge", 0.4947, 0.2492, 0.3698], ["Ge", 0.7481, 0.9987, 0.3675], ["Ge", 0.4976, 0.7462, 0.3696], ["Ge", 0.7523, 0.5021, 0.3693], ["Ge", 0.125, 0.125, 0.3231], ["Ge", 0.375, 0.375, 0.3231], ["Ge", 0.125, 0.625, 0.3231], ["Ge", 0.375, 0.875, 0.3231], ["Ge", 0.625, 0.125, 0.3231], ["Ge", 0.875, 0.375, 0.3231], ["Ge", 0.625, 0.625, 0.3231], ["Ge", 0.875, 0.875, 0.3231], ["Ge", 0.0, 0.0, 0.2769], ["Ge", 0.25, 0.25, 0.2769], ["Ge", 0.0, 0.5, 0.2769], ["Ge", 0.25, 0.75, 0.2769], ["Ge", 0.5, 0.0, 0.2769], ["Ge", 0.75, 0.25, 0.2769], ["Ge", 0.5, 0.5, 0.2769], ["Ge", 0.75, 0.75, 0.2769], ["Ge", 0.125, 0.375, 0.2308], ["Ge", 0.375, 0.125, 0.2308], ["Ge", 0.125, 0.875, 0.2308], ["Ge", 0.375, 0.625, 0.2308], ["Ge", 0.625, 0.375, 0.2308], ["Ge", 0.875, 0.125, 0.2308], ["Ge", 0.625, 0.875, 0.2308], ["Ge", 0.875, 0.625, 0.2308], ["Ge", 0.0, 0.25, 0.1846], ["Ge", 0.25, 0.0, 0.1846], ["Ge", 0.0, 0.75, 0.1846], ["Ge", 0.25, 0.5, 0.1846], ["Ge", 0.5, 0.25, 0.1846], ["Ge", 0.75, 0.0, 0.1846], ["Ge", 0.5, 0.75, 0.1846], ["Ge", 0.75, 0.5, 0.1846], ["Ge", 0.125, 0.125, 0.1385], ["Ge", 0.375, 0.375, 0.1385], ["Ge", 0.125, 0.625, 0.1385], ["Ge", 0.375, 0.875, 0.1385], ["Ge", 0.625, 0.125, 0.1385], ["Ge", 0.875, 0.375, 0.1385], ["Ge", 0.625, 0.625, 0.1385], ["Ge", 0.875, 0.875, 0.1385], ["Ge", 0.0007, 0.9917, 0.0913], ["Ge", 0.2546, 0.2501, 0.0943], ["Ge", 0.9915, 0.5084, 0.0916], ["Ge", 0.2504, 0.7507, 0.0897], ["Ge", 0.4965, 0.0021, 0.092], ["Ge", 0.7495, 0.2518, 0.0923], ["Ge", 0.5004, 0.5002, 0.0909], ["Ge", 0.7548, 0.7506, 0.0895], ["Ge", 0.1256, 0.3782, 0.053], ["Ge", 0.389, 0.1432, 0.0456], ["Ge", 0.1201, 0.8666, 0.0402], ["Ge", 0.3775, 0.6264, 0.0419], ["Ge", 0.6295, 0.3792, 0.0444], ["Ge", 0.8737, 0.1197, 0.0479], ["Ge", 0.6231, 0.8793, 0.0453], ["Ge", 0.8876, 0.6401, 0.0379], ["Ge", 0.0079, 0.2464, 0.0087], ["Ge", 0.2267, 0.0383, 0.0121], ["Ge", 0.062, 0.7131, 0.9779], ["Ge", 0.2499, 0.486, 0.0026], ["Ge", 0.541, 0.2389, 0.9871], ["Ge", 0.7381, 0.0151, 0.9987], ["Ge", 0.5185, 0.7419, 0.9951], ["Ge", 0.7309, 0.5324, 0.9959], ["O", 0.289, 0.0988, 0.8795], ["O", 0.0558, 0.2593, 0.716], ["O", 0.0417, 0.4895, 0.6292], ["Lu", 0.6857, 0.9396, 0.7178], ["Lu", 0.9658, 0.4141, 0.6894], ["O", 0.6123, 0.3611, 0.9572], ["O", 0.7706, 0.5032, 0.5778], ["O", 0.6389, 0.2596, 0.8742], ["O", 0.1201, 0.394, 0.8084], ["O", 0.864, 0.2612, 0.7952], ["Lu", 0.4901, 0.9182, 0.8075], ["Lu", 0.6054, 0.1296, 0.5509], ["O", 0.711, 0.2502, 0.5944], ["O", 0.4893, 0.0117, 0.6036], ["Lu", 0.7026, 0.405, 0.6358], ["Lu", 0.9472, 0.1149, 0.759], ["Lu", 0.3889, 0.8793, 0.6949], ["O", 0.0087, 0.7409, 0.5723], ["Lu", 0.3229, 0.1154, 0.6045], ["O", 0.5112, 0.0318, 0.7142], ["O", 0.6048, 0.0143, 0.8598], ["O", 0.2151, 0.2457, 0.5292], ["O", 0.3583, 0.5636, 0.905], ["O", 0.5295, 0.7722, 0.5666], ["Lu", 0.1525, 0.6272, 0.5528], ["Lu", 0.026, 0.8128, 0.7243], ["Lu", 0.7378, 0.2995, 0.7385], ["O", 0.1243, 0.1523, 0.9857], ["O", 0.3657, 0.1874, 0.6728], ["O", 0.7634, 0.7527, 0.597], ["Lu", 0.1855, 0.6148, 0.6646], ["Lu", 0.8312, 0.3512, 0.5416], ["Lu", 0.8998, 0.6335, 0.6179], ["O", 0.6044, 0.5088, 0.7486], ["Lu", 0.3861, 0.8743, 0.5432], ["Lu", 0.638, 0.8878, 0.9096], ["O", 0.4188, 0.0889, 0.8063], ["Lu", 0.7296, 0.1509, 0.8261], ["O", 0.8273, 0.6237, 0.8109], ["O", 0.1111, 0.5101, 0.726], ["O", 0.7756, 0.9379, 0.9515], ["Lu", 0.2723, 0.683, 0.7614], ["O", 0.1309, 0.3402, 0.8995], ["O", 0.5948, 0.2603, 0.7858], ["Lu", 0.6255, 0.8782, 0.6146], ["O", 0.661, 0.1382, 0.9726], ["O", 0.2469, 0.1564, 0.7536], ["Lu", 0.9632, 0.0055, 0.8643], ["O", 0.0138, 0.4697, 0.5292], ["O", 0.4015, 0.8426, 0.8605], ["O", 0.4631, 0.2374, 0.5839], ["O", 0.2086, 0.7752, 0.7028], ["O", 0.8761, 0.4172, 0.8756], ["O", 0.5654, 0.8238, 0.6774], ["O", 0.8587, 0.9975, 0.8086], ["Lu", 0.5087, 0.4252, 0.8052], ["O", 0.5934, 0.3041, 0.69], ["O", 0.8713, 0.4631, 0.7473], ["O", 0.7071, 0.231, 0.5049], ["Lu", 0.2503, 0.2156, 0.9347], ["Lu", 0.4371, 0.1841, 0.7458], ["O", 0.6579, 0.7449, 0.8673], ["Lu", 0.2395, 0.4684, 0.8609], ["O", 0.8977, 0.8317, 0.8692], ["Lu", 0.8734, 0.8727, 0.5554], ["O", 0.792, 0.4964, 0.9436], ["O", 0.0442, 0.9972, 0.7168], ["O", 0.1554, 0.1979, 0.6186], ["Lu", 0.6575, 0.649, 0.5483], ["O", 0.7397, 0.0068, 0.5712], ["Lu", 0.7599, 0.6082, 0.7356], ["O", 0.062, 0.1233, 0.8194], ["O", 0.2602, 0.9755, 0.6552], ["O", 0.8648, 0.377, 0.4732], ["O", 0.2915, 0.026, 0.9604], ["O", 0.1255, 0.6202, 0.4793], ["O", 0.7613, 0.1099, 0.7419], ["O", 0.5003, 0.0166, 0.5107], ["Lu", 0.7692, 0.2947, 0.9225], ["O", 0.0134, 0.7329, 0.662], ["O", 0.2541, 0.4741, 0.5798], ["Lu", 0.1965, 0.3498, 0.7502], ["Lu", 0.4752, 0.1647, 0.8684], ["Lu", 0.7917, 0.8135, 0.8109], ["Lu", 0.2307, 0.0463, 0.8154], ["Lu", 0.5507, 0.1458, 0.6549], ["O", 0.9672, 0.9722, 0.5077], ["O", 0.3411, 0.588, 0.7044], ["O", 0.0757, 0.5671, 0.8634], ["O", 0.6177, 0.6307, 0.974], ["O", 0.4852, 0.8139, 0.9443], ["O", 0.2324, 0.7168, 0.6092], ["Lu", 0.4733, 0.4159, 0.9167], ["Lu", 0.2846, 0.9067, 0.9096], ["O", 0.7753, 0.7666, 0.509], ["O", 0.2738, 0.7359, 0.5199], ["O", 0.7077, 0.0297, 0.6557], ["O", 0.1412, 0.9147, 0.8601], ["O", 0.9815, 0.9912, 0.6003], ["Lu", 0.4642, 0.6672, 0.8668], ["Lu", 0.9969, 0.4766, 0.9277], ["O", 0.2302, 0.9787, 0.5664], ["O", 0.3652, 0.5798, 0.8141], ["O", 0.9626, 0.6689, 0.9349], ["O", 0.3713, 0.868, 0.4701], ["Lu", 0.9924, 0.287, 0.8472], ["Lu", 0.8417, 0.1253, 0.6192], ["Lu", 0.7561, 0.5766, 0.8753], ["O", 0.1134, 0.1116, 0.4758], ["O", 0.584, 0.5119, 0.8647], ["Lu", 0.1748, 0.1225, 0.6881], ["O", 0.3868, 0.3706, 0.7515], ["O", 0.8339, 0.2874, 0.6707], ["O", 0.3931, 0.3418, 0.8576], ["Lu", 0.0565, 0.746, 0.8787], ["O", 0.8369, 0.7894, 0.7384], ["O", 0.5156, 0.4908, 0.5214], ["Lu", 0.1268, 0.865, 0.6206], ["Lu", 0.1104, 0.3545, 0.582], ["Lu", 0.0793, 0.0895, 0.5496], ["O", 0.3176, 0.3862, 0.9659], ["O", 0.3583, 0.8511, 0.7642], ["Lu", 0.4778, 0.4673, 0.6991], ["O", 0.1576, 0.7892, 0.9381], ["O", 0.6322, 0.6291, 0.4746], ["O", 0.802, 0.544, 0.6707], ["O", 0.8694, 0.1628, 0.8814], ["O", 0.9553, 0.234, 0.5682], ["Lu", 0.429, 0.4189, 0.5765], ["O", 0.6356, 0.853, 0.7774], ["O", 0.5265, 0.4774, 0.6301], ["Lu", 0.0021, 0.5465, 0.7927], ["O", 0.1319, 0.5629, 0.974], ["O", 0.4462, 0.2166, 0.9376], ["O", 0.9391, 0.3145, 0.9639], ["O", 0.087, 0.713, 0.7829]]}, "definitions": "The barrier for holes is the channel's valence edge less the insulator's, and that for electrons is the insulator's conduction edge less the channel's. By our own rule, the glass's valence edge passes over one filled level for every 20 anions, which in oxides usually puts it 0.2 to 0.7 eV under the highest, and with nitrogen can put it further. Its conduction edge passes over up to as many empty levels that are spread over fewer than ten atoms.", "run_times": ["r²SCAN and HSE06 on the channel's crystal in our DFT code (8 atoms): 44 s on 16 vCPUs (Intel Xeon).", "melt, quench and vibrations of the glass with PET-MAD, 6 runs (100 atoms): 776 to 1,995 s each on 4 vCPUs (AMD EPYC, Intel Xeon).", "r²SCAN relaxation of the glass in our DFT code, 6 runs (100 atoms): 135 to 831 s each on 16 vCPUs (AMD EPYC).", "levels of the glass in our DFT code, once with HSE06 and twice with dielectric-dependent PBE0, 6 runs (100 atoms): 531 to 915 s each on 16 vCPUs (AMD EPYC, Intel Xeon).", "melt and quench of the insulator on the channel with PET-MAD, 10 runs (224 atoms): 529 to 1,163 s each on 16 vCPUs (AMD EPYC, Intel Xeon).", "r²SCAN relaxation of the stack in our DFT code, 10 runs (224 atoms): 312 to 574 s each on 16 vCPUs (AMD EPYC, Intel Xeon)."]}